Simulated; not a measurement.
{"formula": "CdBe4Te5", "space_group": "I-4m2", "property": "orbital make-up of the electronic states", "method": {"name": "r²SCAN+rVV10, with Löwdin's projections of the states", "program": "our DFT code", "known_error": "In our tests on 61 crystals, our DFT code and VASP agreed within 0.05 eV on a centre and 1 point on a share nine times in ten, but another choice of orbitals often changes a share by 10 to 60% of itself, and typically moves a centre by 0.1 eV, or by 0.3 for an early metal's d and 0.7 for a metal's p."}, "notes": ["Our DFT code projects the states on free atoms' orbitals, made orthogonal by Löwdin's method, and our own script averages over energy, so counts and shares are approximate.", "A shell's centre is the mean energy of the middle 80% of its filled states, over all its element's atoms, and its marks are the means around their 10% and 90% points. Its count includes its share of the bonds, so a formally empty shell has one too.", "In our tests against measurement (in arXiv:1505.05245 and arXiv:2007.11150), r²SCAN put the d states of Zn and Cd 1.6 to 3.2 eV too high.", "Energies are from the valence-band top, and states are counted down to −17 eV. A shell may have gaps between its marks, so its centre is a mean and needn't be a level. Weight in a distant band can pull a mark far out, and the centre too.", "The shares of the highest filled and the lowest empty state are means over any states that are degenerate with them. Those within 0.3 eV can differ, since a flatter band nearby can outweigh that state.", "These states are calculated without spin–orbit coupling, which would split Te 5p.", "The remaining notes are on the crystal's structure and ground state.", "The gap in r²SCAN+rVV10 is typically 20 to 30% too narrow, by our tests.", "With spin–orbit coupling a gap in r²SCAN+rVV10 is usually too narrow, so it needn't be nearer the real one than the gap without."], "caution": "Some of these results are doubtful; see the notes after them.", "values": {"filled_shells": {"Cd 4d": {"electrons_per_atom": 10.0, "centre_eV": -8.74, "lower_mark_eV": -9.0, "upper_mark_eV": -8.5}, "Te 5s": {"electrons_per_atom": 1.5, "centre_eV": -11.38, "lower_mark_eV": -12.1, "upper_mark_eV": -8.7}, "Te 5p": {"electrons_per_atom": 4.3, "centre_eV": -2.86, "lower_mark_eV": -5.1, "upper_mark_eV": -1.0}}, "shares_within_0.3_eV_of_the_valence_band_top_percent": {"Te 5p": 92, "Cd 4d": 2, "the rest": 6}, "shares_within_0.3_eV_of_the_conduction_band_bottom_percent": {"Te 5p": 13, "Te 5s": 10, "the rest": 78}, "shares_of_the_highest_filled_state_percent": {"Te 5p": 94, "Cd 4d": 1, "the rest": 4}, "shares_of_the_lowest_empty_state_percent": {"Te 5s": 16, "Te 5p": 1, "the rest": 83}}, "structure": {"cell": {"a": 4.074, "c": 29.612}, "sites": [["Cd", "2a", 0, 0, 0], ["Be", "4e", 0, 0, 0.2033], ["Be", "4e", 0, 0, 0.3905], ["Te", "2c", 0, 0.5, 0.25], ["Te", "4f", 0, 0.5, 0.0637], ["Te", "4f", 0, 0.5, 0.6565]], "relaxed_in": "r²SCAN+rVV10", "starting_structure": "a calculated one, made by putting other elements into a structure from the Materials Project or the Crystallography Open Database and relaxing it with the learned potential PET-OMat"}, "ground_state": {"method": "r²SCAN+rVV10", "program": "our DFT code", "energy_above_hull_meV_per_atom": 34, "magnetic_order": "none"}, "notes_on_the_results": {"notes": ["The rest of the states lies in shells that aren't named, such as most elements' outer s, or in no orbital, as between the atoms. At the conduction-band bottom it is so large that the named shells are a poor description. Most metals' empty p shells aren't projected on, so their neighbours' counts and shares take in part of that weight."]}, "run_times": {"this_property": ["Our DFT code, r²SCAN+rVV10 single point with density of states (10 atoms, 6×6×6 k-mesh, 14×14×14 k-mesh for the density of states): 28 s on 16 vCPUs (AMD EPYC)."]}}